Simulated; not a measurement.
{"formula": "Na3YU2Se6", "space_group": "C2/m", "property": "electric field gradients and quadrupole couplings", "method": {"name": "r²SCAN+rVV10", "program": "dft", "known_error": "In our tests on 74 crystals, none a known magnet or with a U, 83 quadrupole couplings lay typically 10% from the measured ones, but small ones can be far off, and in four salts with nearly degenerate d orbitals Fe's Mössbauer splittings were mostly 1.6 to 3 times too large."}, "notes": ["The gradients are for atoms at rest. Vzz is the tensor's principal value of largest size. A coupling is the size of eQVzz/h, for the isotope's tabulated quadrupole moment Q (Stone, IAEA, INDC(NDS)-0833, 2021). A site's number counts its element's sites in the structure's order.", "Spin–orbit coupling is left out, which can move the gradients at and beside U. In our tests it moved some heavy elements' by next to nothing, and Bi's in Bi₂Se₃ by over half.", "The remaining notes are on the crystal's structure and ground state.", "A partly filled 5f shell has several states in r²SCAN, and a calculation can end in one that is up to 0.1 eV per atom above the lowest, with another gap and another ranking of the magnetic orders.", "The ground state's moments on uranium are the spins alone, without the orbital moments that spin–orbit coupling brings. The real moments on uranium, and their order, may be quite different, or they may vanish.", "r²SCAN puts the filled 5f levels of uranium too high and the empty ones too low, so the real gap may be much wider than r²SCAN's.", "The ground state's band edges weren't searched for again with spin–orbit coupling, so its gap with that may be too wide. The ground state's two gaps alone don't show whether spin–orbit coupling has inverted the bands.", "With spin–orbit coupling a gap in r²SCAN+rVV10 is usually too narrow, unless the bands are inverted, so it needn't be nearer the real one than the gap without.", "r²SCAN+rVV10 can choose the wrong magnetic order, or give one to a crystal that really has none."], "structure": {"cell": {"a": 7.256, "b": 12.567, "c": 7.292, "beta": 109.37}, "sites": [["Na", "2a", 0, 0, 0], ["Na", "4g", 0, 0.3328, 0], ["Y", "2d", 0, 0.5, 0.5], ["U", "4h", 0, 0.1667, 0.5], ["Se", "4i", 0.2521, 0, 0.7376], ["Se", "8j", 0.243, 0.3365, 0.7383]], "relaxed_in": "r²SCAN+rVV10", "starting_structure": "a calculated one from the Alexandria database"}, "values": {"sites": {"Na1": {"Vzz_1e21_V_per_m2": 0.18, "asymmetry": 0.65, "Vzz_axis": "towards a neighbouring Se", "isotope": "23Na", "quadrupole_coupling_size_MHz": 0.452, "highest_NQR_line_MHz": 0.242}, "Na2": {"Vzz_1e21_V_per_m2": -0.108, "asymmetry": 0.09, "Vzz_axis": "at 18° to its shortest bond (to Se)", "isotope": "23Na", "quadrupole_coupling_size_MHz": 0.271, "highest_NQR_line_MHz": 0.136}, "Y": {"Vzz_1e21_V_per_m2": 0.56, "asymmetry": 0.27}, "U": {"Vzz_1e21_V_per_m2": null}, "Se1": {"Vzz_1e21_V_per_m2": 2.1, "asymmetry": 0.15}, "Se2": {"Vzz_1e21_V_per_m2": 2.1, "asymmetry": 0.26}}}, "ground_state": {"method": "r²SCAN+rVV10", "program": "dft", "energy_above_hull_meV_per_atom": 6, "magnetic_order": "antiferromagnetic"}, "notes_on_the_results": {"notes": ["In 10²¹ V/m², Vzz comes out as +5.73 (asymmetry 0.10) at U. That isn't given as a value, since the f shell may be partly filled, and this calculation can't be relied on for which of its orbitals are filled.", "The gradients are those of the magnetic state, whose order, uneven filling of the orbitals or slight distortion can give a site a gradient or an asymmetry that the structure's symmetry forbids. Where it makes a site's atoms differ, the largest is given. Vzz runs from +2.03 to +2.10 at Se2. An NQR line leaves out the hyperfine field of that order, which would split it."]}, "run_times": {"this_property": ["r²SCAN+rVV10 single point with electric field gradients, with its SCF unconverged (24 atoms, 144 k-points, spin-polarised): 7.3 min on 16 vCPUs (AMD EPYC).", "r²SCAN+rVV10 single point with electric field gradients (24 atoms, 144 k-points, spin-polarised): 20 min on 32 vCPUs (Intel Xeon).", "Together these used 13 vCPU-hours."]}}